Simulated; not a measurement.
{"material": "β-Ga₂O₃/β-Al₁.₂₅In₀.₅Ga₀.₂₅O₃ on β-Ga₂O₃(010)", "family": "junctions of β-Ga₂O₃'s alloys", "design": {"substrate": "beta-Ga2O3", "face": "010", "first": "beta-Ga2O3", "second": "beta-Al1.25In0.5Ga0.25O3"}, "junction": "β-Ga₂O₃/β-Al₁.₂₅In₀.₅Ga₀.₂₅O₃ on β-Ga₂O₃(010)", "structure": "β-gallia", "substrate": "β-Ga₂O₃", "face": "(010)", "method": {"program": "dft", "version": "0.2.0 for most permittivities and relaxations of superlattices", "settings": "PAW at 520 eV. Each layer is relaxed in r²SCAN as a strained bulk crystal. Its band edges are those of a dielectric-dependent hybrid, which is PBE0 with its share of exact exchange set once to the inverse of the layer's electronic permittivity in r²SCAN. r²SCAN adds the shifts from a finer k-mesh and from spin–orbit coupling. The potentials at the atoms of an r²SCAN superlattice line up the two layers, whose middles are held while the interfaces relax, and the barriers are the mean of its two interfaces'."}, "check_against_measurements": {"summary": "The barrier for electrons was compared with 10 measured junctions of β-(Al,Ga)₂O₃ on β-Ga₂O₃ (Bhuiyan et al., 2020, 2021 and 2023; Wakabayashi et al., 2018), each a valence offset from photoemission plus measured gaps, with up to 52% Al, which was rounded to eighths. Its mean error was 0.07 eV in a value and 0.12 eV in a change between two junctions, but nine of the ten come from one laboratory and are uncertain by 0.15 to 0.2 eV, and four are on (100), which isn't offered here since its calculated value depends by up to 0.2 eV on where the alloy's cell is cut. The barrier for holes, on which the type of alignment rests, failed its check, and the face's effect, alloys with In or more Al, other substrates and the gaps are unchecked.", "properties": {"barrier for electrons": {"bar": "met", "least_change_taken_as_resolved": "0.2 eV"}}, "failed": {"barrier for holes": "an error in a change of 0.133 eV, against a bar of 0.06 and 0.125 for predicting no change"}}, "warnings": "An alloy is one small ordered cell, the interfaces are undoped, and the atoms don't vibrate. Whether a layer could be grown, or would relax its strain, separate or take another structure, is untested.", "definitions": "The barrier for electrons is the second layer's conduction edge less the first's, and that for holes is the first's valence edge less the second's. Of the four methods, the last is the result, and the only one that the check against measurements speaks of. The substrate only sets the lattice in the plane. Strain is positive under tension, against a lattice that in an alloy is interpolated linearly between calculated ones.", "barriers_from_the_first_layer_into_the_second_eV": {"r²SCAN": {"electrons": 0.407, "holes": -0.155}, "HSE06": {"electrons": 0.306, "holes": -0.13}, "dielectric-dependent hybrid": {"electrons": 0.428, "holes": 0.12}, "that hybrid with spin–orbit coupling": {"electrons": 0.429, "holes": 0.121}}, "calculated_alignment": "straddling (type I)", "layers": [{"material": "β-Ga₂O₃", "is_an_ordered_model_of_an_alloy": false, "strains_along_the_cell_vectors_in_the_plane_percent": [0.0, 0.0], "principal_strains_in_the_plane_percent": [0.0, 0.0], "strain_along_the_growth_percent": -0.0, "mean_bonds_A": {"Ga–O": 1.998, "Ga–O in tetrahedra": 1.844}, "electronic_permittivity_r2scan": 3.77, "share_of_exact_exchange": 0.265, "orbitals_of_the_edges_r2scan": {"valence": {"O 2p": 0.986, "Ga 4p": 0.005, "Ga 3d": 0.007}, "conduction": {"O 2s": 0.318, "O 2p": 0.009, "Ga 4s": 0.66, "Ga 4p": 0.012}}, "gap_eV": {"r²SCAN": 3.023, "HSE06": 4.17, "dielectric-dependent hybrid": 5.04, "that hybrid with spin–orbit coupling": 5.041}, "structure_before_relaxing_A": {"symbols": ["O", "O", "O", "O", "O", "O", "O", "O", "O", "O", "O", "O", "Ga", "Ga", "Ga", "Ga", "Ga", "Ga", "Ga", "Ga"], "cell": [[5.809, 0.0, 0.0], [-2.925066, 11.899769, 0.0], [0.0, 0.0, 3.039]], "positions": [[0.156354, 1.963462, 0.0], [2.764431, 2.05866, 0.0], [0.04208, 5.902285, 0.0], [2.841854, 5.997484, 0.0], [0.119503, 9.841109, 0.0], [2.72758, 9.936307, 0.0], [4.304387, 0.047599, 1.5195], [1.582036, 3.891225, 1.5195], [4.190113, 3.986423, 1.5195], [-1.306179, 7.913346, 1.5195], [1.301898, 8.008545, 1.5195], [-1.420453, 11.85217, 1.5195], [2.990452, 4.045922, 0.0], [-0.106518, 7.853848, 0.0], [1.356015, 1.903963, 1.5195], [1.527919, 9.995806, 1.5195], [4.354899, 1.070979, 0.0], [-1.470965, 10.82879, 0.0], [-0.008432, 4.878905, 1.5195], [2.892366, 7.020864, 1.5195]]}, "structure_after_relaxing_A": {"symbols": ["O", "O", "O", "O", "O", "O", "O", "O", "O", "O", "O", "O", "Ga", "Ga", "Ga", "Ga", "Ga", "Ga", "Ga", "Ga"], "cell": [[5.809, 0.0, 0.0], [-2.925066, 11.899769, 0.0], [0.0, 0.0, 3.038931]], "positions": [[0.15384, 1.95406, 0.0], [2.766487, 2.062662, 0.0], [0.036774, 5.905395, 0.0], [2.84716, 5.994374, 0.0], [0.117447, 9.837107, 0.0], [2.730094, 9.945709, 0.0], [4.309693, 0.04449, 1.519465], [1.57998, 3.887223, 1.519465], [4.192627, 3.995825, 1.519465], [-1.308693, 7.903944, 1.519465], [1.303954, 8.012546, 1.519465], [-1.425759, 11.855279, 1.519465], [2.983887, 4.061075, 0.0], [-0.099953, 7.838694, 0.0], [1.36258, 1.88881, 1.519465], [1.521354, 10.01096, 1.519465], [4.352297, 1.077577, 0.0], [-1.468363, 10.822192, 0.0], [-0.00583, 4.872308, 1.519465], [2.889764, 7.027461, 1.519465]]}}, {"material": "β-Al₁.₂₅In₀.₅Ga₀.₂₅O₃", "is_an_ordered_model_of_an_alloy": true, "strains_along_the_cell_vectors_in_the_plane_percent": [0.22, -0.69], "principal_strains_in_the_plane_percent": [-1.27, 0.47], "strain_along_the_growth_percent": 0.75, "mean_bonds_A": {"In–O": 2.134, "Al–O": 1.972, "Al–O in tetrahedra": 1.783, "Ga–O in tetrahedra": 1.824}, "electronic_permittivity_r2scan": 3.33, "share_of_exact_exchange": 0.301, "orbitals_of_the_edges_r2scan": {"valence": {"O 2p": 0.969, "Al 3p": 0.019}, "conduction": {"O 2s": 0.273, "O 2p": 0.115, "In 5s": 0.261, "In 5p": 0.022, "Al 3s": 0.174, "Al 3p": 0.009, "Ga 4s": 0.144}}, "gap_eV": {"r²SCAN": 3.276, "HSE06": 4.346, "dielectric-dependent hybrid": 5.589, "that hybrid with spin–orbit coupling": 5.59}, "structure_before_relaxing_A": {"symbols": ["O", "O", "O", "O", "O", "O", "O", "O", "O", "O", "O", "O", "In", "In", "Al", "Al", "Al", "Al", "Al", "Ga"], "cell": [[5.809, 0.0, 0.0], [-2.925066, 11.899769, 0.0], [0.0, 0.0, 3.05942]], "positions": [[0.156354, 1.963462, 0.0], [2.764431, 2.05866, 0.0], [0.04208, 5.902285, 0.0], [2.841854, 5.997484, 0.0], [0.119503, 9.841109, 0.0], [2.72758, 9.936307, 0.0], [4.304387, 0.047599, 1.52971], [1.582036, 3.891225, 1.52971], [4.190113, 3.986423, 1.52971], [-1.306179, 7.913346, 1.52971], [1.301898, 8.008545, 1.52971], [-1.420453, 11.85217, 1.52971], [2.990452, 4.045922, 0.0], [-0.106518, 7.853848, 0.0], [1.356015, 1.903963, 1.52971], [1.527919, 9.995806, 1.52971], [4.354899, 1.070979, 0.0], [-1.470965, 10.82879, 0.0], [-0.008432, 4.878905, 1.52971], [2.892366, 7.020864, 1.52971]]}, "structure_after_relaxing_A": {"symbols": ["O", "O", "O", "O", "O", "O", "O", "O", "O", "O", "O", "O", "In", "In", "Al", "Al", "Al", "Al", "Al", "Ga"], "cell": [[5.809, 0.0, 0.0], [-2.925066, 11.899769, 0.0], [0.0, 0.0, 3.074886]], "positions": [[0.1511, 1.742636, 0.0], [2.724637, 1.835221, 0.0], [0.077557, 5.701297, 0.0], [2.804327, 6.116654, 0.0], [0.156726, 10.068275, 0.0], [2.720394, 10.160641, 0.0], [4.319425, 0.119323, 1.537443], [1.414501, 3.685372, 1.537443], [4.323824, 3.931328, 1.537443], [-1.394693, 8.044784, 1.537443], [1.43553, 8.239905, 1.537443], [-1.445135, 11.78812, 1.537443], [2.93513, 3.978178, 0.0], [-0.026764, 7.884474, 0.0], [1.288566, 1.720147, 1.537443], [1.572087, 10.191712, 1.537443], [4.338347, 0.999544, 0.0], [-1.460451, 10.894951, 0.0], [0.015272, 4.7797, 1.537443], [2.88896, 7.11543, 1.537443]]}}], "superlattice": {"thicknesses_A": {"β-Al₁.₂₅In₀.₅Ga₀.₂₅O₃": 10.8, "β-Ga₂O₃": 10.6}, "atoms_held": [2, 5, 9, 12, 16, 19, 22, 25, 29, 32, 36, 39, 44, 47, 50, 53, 58, 61, 64, 67, 71, 74, 78, 81, 85, 88, 93, 96, 100, 103, 107, 110, 113, 116, 121, 124, 127, 130, 135, 138], "structure_before_relaxing_A": {"symbols": ["O", "O", "O", "O", "O", "O", "O", "O", "O", "O", "O", "O", "O", "O", "O", "O", "O", "O", "O", "O", "O", "O", "O", "O", "O", "O", "O", "O", "O", "O", "O", "O", "O", "O", "O", "O", "O", "O", "O", "O", "O", "O", "In", "In", "In", "In", "In", "In", "In", "Al", "Al", "Al", "Al", "Al", "Al", "Al", "Al", "Al", "Al", "Al", "Al", "Al", "Al", "Al", "Al", "Al", "Ga", "Ga", "Ga", "Ga", "O", "O", "O", "O", "O", "O", "O", "O", "O", "O", "O", "O", "O", "O", "O", "O", "O", "O", "O", "O", "O", "O", "O", "O", "O", "O", "O", "O", "O", "O", "O", "O", "O", "O", "O", "O", "O", "O", "O", "O", "O", "O", "Ga", "Ga", "Ga", "Ga", "Ga", "Ga", "Ga", "Ga", "Ga", "Ga", "Ga", "Ga", "Ga", "Ga", "Ga", "Ga", "Ga", "Ga", "Ga", "Ga", "Ga", "Ga", "Ga", "Ga", "Ga", "Ga", "Ga", "Ga"], "cell": [[5.809, 0.0, 0.0], [-2.925066, 11.899769, 0.0], [0.0, 0.0, 21.398359]], "positions": [[0.1511, 1.742636, 0.0], [0.1511, 1.742636, 3.074886], [0.1511, 1.742636, 6.149772], [0.1511, 1.742636, 9.224658], [2.724637, 1.835221, 3.074886], [2.724637, 1.835221, 6.149772], [2.724637, 1.835221, 9.224658], [0.077557, 5.701297, 0.0], [0.077557, 5.701297, 3.074886], [0.077557, 5.701297, 6.149772], [0.077557, 5.701297, 9.224658], [2.804327, 6.116654, 3.074886], [2.804327, 6.116654, 6.149772], [2.804327, 6.116654, 9.224658], [0.156726, 10.068275, 0.0], [0.156726, 10.068275, 3.074886], [0.156726, 10.068275, 6.149772], [0.156726, 10.068275, 9.224658], [2.720394, 10.160641, 3.074886], [2.720394, 10.160641, 6.149772], [2.720394, 10.160641, 9.224658], [4.319425, 0.119323, 1.537443], [4.319425, 0.119323, 4.612329], [4.319425, 0.119323, 7.687215], [1.414501, 3.685372, 1.537443], [1.414501, 3.685372, 4.612329], [1.414501, 3.685372, 7.687215], [1.414501, 3.685372, 10.762101], [4.323824, 3.931328, 1.537443], [4.323824, 3.931328, 4.612329], [4.323824, 3.931328, 7.687215], [-1.394693, 8.044784, 1.537443], [-1.394693, 8.044784, 4.612329], [-1.394693, 8.044784, 7.687215], [-1.394693, 8.044784, 10.762101], [1.43553, 8.239905, 1.537443], [1.43553, 8.239905, 4.612329], [1.43553, 8.239905, 7.687215], [-1.445135, 11.78812, 1.537443], [-1.445135, 11.78812, 4.612329], [-1.445135, 11.78812, 7.687215], [-1.445135, 11.78812, 10.762101], [2.93513, 3.978178, 0.0], [2.93513, 3.978178, 3.074886], [2.93513, 3.978178, 6.149772], [2.93513, 3.978178, 9.224658], [-0.026764, 7.884474, 3.074886], [-0.026764, 7.884474, 6.149772], [-0.026764, 7.884474, 9.224658], [1.288566, 1.720147, 1.537443], [1.288566, 1.720147, 4.612329], [1.288566, 1.720147, 7.687215], [1.572087, 10.191712, 1.537443], [1.572087, 10.191712, 4.612329], [1.572087, 10.191712, 7.687215], [1.572087, 10.191712, 10.762101], [4.338347, 0.999544, 0.0], [4.338347, 0.999544, 3.074886], [4.338347, 0.999544, 6.149772], [4.338347, 0.999544, 9.224658], [-1.460451, 10.894951, 3.074886], [-1.460451, 10.894951, 6.149772], [-1.460451, 10.894951, 9.224658], [0.015272, 4.7797, 1.537443], [0.015272, 4.7797, 4.612329], [0.015272, 4.7797, 7.687215], [2.88896, 7.11543, 1.537443], [2.88896, 7.11543, 4.612329], [2.88896, 7.11543, 7.687215], [2.88896, 7.11543, 10.762101], [0.15384, 1.95406, 12.281567], [0.15384, 1.95406, 15.320498], [0.15384, 1.95406, 18.359429], [2.766487, 2.062662, 12.281567], [2.766487, 2.062662, 15.320498], [2.766487, 2.062662, 18.359429], [2.766487, 2.062662, 0.0], [0.036774, 5.905395, 12.281567], [0.036774, 5.905395, 15.320498], [0.036774, 5.905395, 18.359429], [2.84716, 5.994374, 12.281567], [2.84716, 5.994374, 15.320498], [2.84716, 5.994374, 18.359429], [2.84716, 5.994374, 0.0], [0.117447, 9.837107, 12.281567], [0.117447, 9.837107, 15.320498], [0.117447, 9.837107, 18.359429], [2.730094, 9.945709, 12.281567], [2.730094, 9.945709, 15.320498], [2.730094, 9.945709, 18.359429], [2.730094, 9.945709, 0.0], [4.309693, 0.04449, 10.762101], [4.309693, 0.04449, 13.801032], [4.309693, 0.04449, 16.839963], [4.309693, 0.04449, 19.878894], [1.57998, 3.887223, 13.801032], [1.57998, 3.887223, 16.839963], [1.57998, 3.887223, 19.878894], [4.192627, 3.995825, 10.762101], [4.192627, 3.995825, 13.801032], [4.192627, 3.995825, 16.839963], [4.192627, 3.995825, 19.878894], [-1.308693, 7.903944, 13.801032], [-1.308693, 7.903944, 16.839963], [-1.308693, 7.903944, 19.878894], [1.303954, 8.012546, 10.762101], [1.303954, 8.012546, 13.801032], [1.303954, 8.012546, 16.839963], [1.303954, 8.012546, 19.878894], [-1.425759, 11.855279, 13.801032], [-1.425759, 11.855279, 16.839963], [-1.425759, 11.855279, 19.878894], [2.983887, 4.061075, 12.281567], [2.983887, 4.061075, 15.320498], [2.983887, 4.061075, 18.359429], [-0.099953, 7.838694, 12.281567], [-0.099953, 7.838694, 15.320498], [-0.099953, 7.838694, 18.359429], [-0.099953, 7.838694, 0.0], [1.36258, 1.88881, 10.762101], [1.36258, 1.88881, 13.801032], [1.36258, 1.88881, 16.839963], [1.36258, 1.88881, 19.878894], [1.521354, 10.01096, 13.801032], [1.521354, 10.01096, 16.839963], [1.521354, 10.01096, 19.878894], [4.352297, 1.077577, 12.281567], [4.352297, 1.077577, 15.320498], [4.352297, 1.077577, 18.359429], [-1.468363, 10.822192, 12.281567], [-1.468363, 10.822192, 15.320498], [-1.468363, 10.822192, 18.359429], [-1.468363, 10.822192, 0.0], [-0.00583, 4.872308, 10.762101], [-0.00583, 4.872308, 13.801032], [-0.00583, 4.872308, 16.839963], [-0.00583, 4.872308, 19.878894], [2.889764, 7.027461, 13.801032], [2.889764, 7.027461, 16.839963], [2.889764, 7.027461, 19.878894]]}, "structure_after_relaxing_A": {"symbols": ["O", "O", "O", "O", "O", "O", "O", "O", "O", "O", "O", "O", "O", "O", "O", "O", "O", "O", "O", "O", "O", "O", "O", "O", "O", "O", "O", "O", "O", "O", "O", "O", "O", "O", "O", "O", "O", "O", "O", "O", "O", "O", "In", "In", "In", "In", "In", "In", "In", "Al", "Al", "Al", "Al", "Al", "Al", "Al", "Al", "Al", "Al", "Al", "Al", "Al", "Al", "Al", "Al", "Al", "Ga", "Ga", "Ga", "Ga", "O", "O", "O", "O", "O", "O", "O", "O", "O", "O", "O", "O", "O", "O", "O", "O", "O", "O", "O", "O", "O", "O", "O", "O", "O", "O", "O", "O", "O", "O", "O", "O", "O", "O", "O", "O", "O", "O", "O", "O", "O", "O", "Ga", "Ga", "Ga", "Ga", "Ga", "Ga", "Ga", "Ga", "Ga", "Ga", "Ga", "Ga", "Ga", "Ga", "Ga", "Ga", "Ga", "Ga", "Ga", "Ga", "Ga", "Ga", "Ga", "Ga", "Ga", "Ga", "Ga", "Ga"], "cell": [[5.809, 0.0, 0.0], [-2.925066, 11.899769, 0.0], [0.0, 0.0, 21.398359]], "positions": [[0.1209, 1.804933, 0.091435], [0.142117, 1.761545, 3.093674], [0.1511, 1.742636, 6.149772], [0.114762, 1.804965, 9.154884], [2.728339, 1.86327, 3.082673], [2.724637, 1.835221, 6.149772], [2.74528, 1.874475, 9.163158], [0.069452, 5.875839, 0.093607], [0.098989, 5.714596, 3.107007], [0.077557, 5.701297, 6.149772], [0.059229, 5.72244, 9.149069], [2.85099, 6.164624, 3.04386], [2.804327, 6.116654, 6.149772], [2.838174, 6.155465, 9.242832], [0.147396, 9.904718, 0.050758], [0.149977, 10.046541, 3.071971], [0.156726, 10.068275, 6.149772], [0.14196, 10.028894, 9.235148], [2.722371, 10.113915, 3.083916], [2.720394, 10.160641, 6.149772], [2.717885, 10.09966, 9.205534], [4.309185, 0.075535, 1.564952], [4.319425, 0.119323, 4.612329], [4.315187, 0.092789, 7.674708], [1.431738, 3.737349, 1.534599], [1.414501, 3.685372, 4.612329], [1.433452, 3.697606, 7.691892], [1.528372, 3.807133, 10.846573], [4.357101, 3.967797, 1.532046], [4.323824, 3.931328, 4.612329], [4.320025, 3.923972, 7.69498], [-1.312471, 8.005919, 1.389237], [-1.394693, 8.044784, 4.612329], [-1.399465, 8.067334, 7.697487], [-1.352679, 7.970955, 10.920596], [1.372587, 8.179514, 1.467357], [1.43553, 8.239905, 4.612329], [1.411538, 8.229776, 7.700948], [-1.443591, 11.83105, 1.613], [-1.445135, 11.78812, 4.612329], [-1.448174, 11.791747, 7.684128], [-1.434837, 11.80025, 10.688589], [2.989895, 4.018207, -0.026318], [2.94738, 4.022699, 3.062087], [2.93513, 3.978178, 6.149772], [2.968339, 4.02966, 9.264061], [-0.047551, 7.862371, 3.036999], [-0.026764, 7.884474, 6.149772], [-0.072009, 7.855209, 9.278858], [1.308272, 1.771619, 1.585244], [1.288566, 1.720147, 4.612329], [1.309881, 1.741643, 7.664227], [1.526471, 10.12605, 1.584593], [1.572087, 10.191712, 4.612329], [1.565845, 10.160278, 7.666473], [1.527461, 10.107894, 10.704862], [4.336123, 1.009217, 0.066243], [4.333878, 1.009577, 3.080881], [4.338347, 0.999544, 6.149772], [4.331941, 1.001842, 9.185985], [-1.469019, 10.875135, 3.098248], [-1.460451, 10.894951, 6.149772], [-1.473506, 10.859752, 9.188442], [0.03751, 4.843912, 1.551692], [0.015272, 4.7797, 4.612329], [0.017755, 4.762303, 7.660478], [2.904868, 7.160181, 1.485065], [2.88896, 7.11543, 4.612329], [2.882575, 7.129278, 7.691278], [2.878367, 7.085987, 10.83394], [0.154467, 1.883121, 12.265135], [0.15384, 1.95406, 15.320498], [0.153359, 1.899466, 18.361957], [2.752666, 2.02387, 12.288726], [2.766487, 2.062662, 15.320498], [2.753706, 2.04747, 18.363202], [2.747654, 1.877524, 0.089822], [0.059185, 5.944964, 12.268987], [0.036774, 5.905395, 15.320498], [0.066943, 5.9391, 18.35198], [2.829773, 5.973107, 12.292556], [2.84716, 5.994374, 15.320498], [2.851204, 6.001479, 18.368707], [2.835265, 6.113407, -0.002542], [0.139119, 9.891776, 12.246063], [0.117447, 9.837107, 15.320498], [0.12283, 9.855904, 18.361972], [2.67955, 10.038681, 12.206156], [2.730094, 9.945709, 15.320498], [2.71803, 9.956456, 18.384738], [2.69164, 10.03976, 0.092441], [4.309677, 0.064762, 10.691656], [4.300811, 0.054112, 13.800122], [4.309693, 0.04449, 16.839963], [4.308032, 0.095644, 19.947807], [1.570199, 3.878482, 13.806825], [1.57998, 3.887223, 16.839963], [1.520817, 3.832098, 19.807164], [4.247733, 3.938253, 10.915005], [4.201368, 4.00135, 13.826291], [4.192627, 3.995825, 16.839963], [4.279222, 3.969539, 19.735848], [-1.315322, 7.919815, 13.824661], [-1.308693, 7.903944, 16.839963], [-1.274961, 7.924831, 19.860918], [1.369504, 8.152685, 10.840179], [1.316457, 8.032196, 13.802671], [1.303954, 8.012546, 16.839963], [1.314518, 8.055035, 19.887401], [-1.433155, 11.832344, 13.789127], [-1.425759, 11.855279, 16.839963], [-1.433184, 11.819242, 19.899551], [2.968055, 4.014194, 12.342895], [2.983887, 4.061075, 15.320498], [2.975954, 4.0407, 18.32112], [-0.074181, 7.900451, 12.343278], [-0.099953, 7.838694, 15.320498], [-0.084442, 7.86925, 18.338778], [-0.049156, 7.887809, -0.043337], [1.306665, 1.799958, 10.710791], [1.353752, 1.857016, 13.790027], [1.36258, 1.88881, 16.839963], [1.293799, 1.825412, 19.920099], [1.53377, 10.043737, 13.779363], [1.521354, 10.01096, 16.839963], [1.526494, 10.073277, 19.926048], [4.335549, 1.046376, 12.24852], [4.352297, 1.077577, 15.320498], [4.333324, 1.065678, 18.378253], [-1.476827, 10.824161, 12.244525], [-1.468363, 10.822192, 15.320498], [-1.4734, 10.82467, 18.362474], [-1.468644, 10.839619, 0.06413], [0.000755, 4.849622, 10.787698], [-0.003723, 4.887598, 13.788197], [-0.00583, 4.872308, 16.839963], [0.014279, 4.927221, 19.882136], [2.893594, 7.022589, 13.804876], [2.889764, 7.027461, 16.839963], [2.908421, 7.089331, 19.85038]]}}, "run_times": ["r²SCAN relaxation of a strained layer in the DFT code (20 atoms): 43 s on 16 vCPUs (Intel Xeon).", "r²SCAN bands and permittivity of a strained layer in the DFT code (20 atoms): 545 s on 16 vCPUs (Intel Xeon).", "r²SCAN, HSE06, dielectric-dependent hybrid and spin–orbit levels of a strained layer in the DFT code (20 atoms): 74 s on 16 vCPUs (AMD EPYC).", "r²SCAN relaxation of a strained layer in the DFT code (20 atoms): 27 s on 16 vCPUs (AMD EPYC).", "r²SCAN bands and permittivity of a strained layer in the DFT code (20 atoms): 106 s on 16 vCPUs (AMD EPYC).", "r²SCAN, HSE06, dielectric-dependent hybrid and spin–orbit levels of a strained layer in the DFT code (20 atoms): 103 s on 16 vCPUs (AMD EPYC).", "r²SCAN relaxation of the superlattice (140 atoms): 102 s on 16 vCPUs (AMD EPYC)."]}